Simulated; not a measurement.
{"formula": "Ca4Au3In", "space_group": "Pmm2", "property": "optical response and colour of a metal", "method": {"name": "r²SCAN", "program": "dft", "known_error": "In our tests on 21 metals, its reflectance near 633 nm missed the measured one by 4 percentage points in the median, but by 19 to 28 in copper, TiN and AuAl₂, and in an earlier test by 38 in VN."}, "notes": ["The spectrum is that of independent particles, without local fields or spin–orbit coupling. The free electrons' damping isn't calculated, but taken as 0.1 eV. The transitions between bands are smeared by 0.1 eV, and their lifetimes, which would smooth peaks and dips, are left out.", "A reflectance is a flat surface's at normal incidence, and the colour is that of its mirror reflection in daylight. They and ε are means over polarisations. The film is free-standing and has that mean ε, and the sunlight is AM1.5G. The sphere is far smaller than the wavelength, and a value for a range is a mean over photon energy.", "r²SCAN puts the filled d bands of Au too high, so any transitions from them begin too low, in a true metal by some tenths of an eV.", "The lowest plasmon is taken as the first energy at which ε₁ rises through zero with an ε₂ under 2, or under 5 if that zero is sharp. The strongest peak of energy loss can lie far higher. Over 8 eV ε₁ often grazes zero, so the plasmon can be many eV wide, and another zero could have counted. Its energy hasn't been tested against measurement."], "structure": {"cell": {"a": 4.035, "b": 4.625, "c": 11.328}, "sites": [["Ca", "1a", 0, 0, 0], ["Ca", "1b", 0, 0.5, 0.3024], ["Ca", "1c", 0.5, 0, 0.5096], ["Ca", "1d", 0.5, 0.5, 0.7809], ["Au", "1a", 0, 0, 0.7259], ["Au", "1b", 0, 0.5, 0.571], ["Au", "1c", 0.5, 0, 0.2291], ["In", "1d", 0.5, 0.5, 0.0764]], "relaxed_in": "r²SCAN", "starting_structure": "a guess, made by putting other elements into a known structure and scaling its cell"}, "values": {"unscreened_plasma_energy_of_free_electrons_eV": 3.8, "least_unscreened_plasma_energy_over_polarisations_eV": 2.8, "polarisation_of_plasmon_and_onset": "along b", "lowest_plasmon_eV": 8.34, "interband_onset_eV": null, "reflectance_percent": {"450 nm": 41, "550 nm": 55, "633 nm": 67, "650 nm": 69}, "permittivity_at_633_nm": {"ε1": -8.6, "ε2": 7.5}, "interband_ε2": {"0.5 eV": 75, "0.75 eV": 49, "1 eV": 27, "1.25 eV": 20, "1.5 eV": 14, "2 eV": 6.8, "3 eV": 6.3, "5 eV": 4.8}, "plasmonic_quality_−ε1/ε2_at_633_nm": 1.1, "colour_CIELAB": {"L*": 80, "a*": 3, "b*": 14, "C*": 15}, "sunlight_absorbed_by_an_opaque_piece_percent": 35, "daylight_through_a_10_nm_film_percent": 50, "width_of_hyperbolic_range_eV": 0.0, "absorption_of_a_small_sphere_in_water_um2_per_um3": {"400 to 700 nm": 37, "700 to 1350 nm": 5.7}, "mean_interband_ε2_from_800_to_2500_nm": 33}, "ground_state": {"method": "r²SCAN", "program": "dft", "energy_above_hull_meV_per_atom": 41, "magnetic_order": "none"}, "notes_on_the_results": {"notes": ["The free electrons' plasma energy is 3.80 eV (3.8 along a, 4.5 along b and 2.8 along c). The plasmon is given for light polarised along b, where the crystal conducts best. That polarisation's ε₁ first rises through zero at 2.59 eV, but with an ε₂ of 6.7 that is too damped to count as a plasmon. The lowest zero that is sharp, or has little loss, is the plasmon at 8.34 eV.", "Up to 8 eV, the mean ε₂ of the transitions between bands has a local peak of 5.0 at 4.9 eV. For light polarised along b, the ε₂ of the transitions between bands is already over 1 at 0.3 eV, the lowest energy that is looked at, so no onset is given. A clear window, in which it stays under 1 just above the plasmon, is looked for only where the plasmon lies under 5 eV.", "At 633 nm, depending on the polarisation, it reflects 63% along a, 68% along b and 71% along c, a contrast of 9 points by the unrounded values.", "Between 0.5 and 5 eV, a small sphere of it in water absorbs with its most prominent peak at 3.64 eV, where its cross-section for each volume is 73 μm² per μm³ and ε is −2.0 + 4.3i for the polarisation that absorbs most. The sphere's plasmon needs ε₁ near −3.5 and a small ε₂.", "From 3.69 eV to 6.17 eV, ε₁ is negative for one polarisation and positive for another, and that is the widest of several such stretches. But to count as hyperbolic it has to be larger in size than ε₂ in both, and no such range is 0.05 eV wide. Within that stretch it comes nearest at 3.89 eV, where ε is 0.77 + 3.1i along a, −0.41 + 4.3i along b and −0.85 + 3.5i along c."]}, "run_times": {"this_property": ["r²SCAN single point with independent-particle optics (8 atoms, 288 k-points, 144-point k-mesh for the optics, 137 bands, k·p interpolation between the k-points): 2.2 min on 4 vCPUs (Intel Xeon)."]}}